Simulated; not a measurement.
{"conductor": "Mo (bcc)", "boundary": "Σ5 (210)[001] symmetric tilt boundary", "disorientation_deg": 36.9, "guest": "Ru", "series": ["The resistance that guests add to the Σ5 (210)[001] symmetric tilt boundary of Mo (bcc)", "The resistance that Ru adds to conductors' grain boundaries"], "method": "Landauer transmission at zero bias between two semi-infinite perfect crystals, from plane-wave PAW DFT in our DFT code, in r²SCAN, PBEsol and LAK (the meta-GGA of Lebeda, Aschebrock and Kümmel), all on one structure. The junction's potential comes from a slab of 277 atoms, with about 15 Å or more of each crystal, k-points that span 38 Å or more, a Gaussian smearing of 0.1 eV and no search for lower electronic states. Each crystal's potential comes from a bulk run of its own. The plane waves fade out smoothly around 450 eV in r²SCAN, 360 eV in PBEsol and 570 eV in LAK. The conductance per area, G, is averaged over the electrons' energies at 300 K, with the atoms at rest, and is summed over 352 inequivalent k-points in r²SCAN, which the program refined. With G₁ and G₂ the perfect crystals' ballistic conductances, the specific resistance is 1/G − (1/G₁ + 1/G₂)/2, a formula that takes the arriving electrons' directions to be randomised. 1 fΩ m² is 10⁻¹⁵ Ω m². Those sizes and methods are of the cell with 1.13 guests per nm². The clean boundary has the same cutoffs, in its own repeat.", "structure_found_by": "The clean boundary is flat, ordered and at 0 K. 8,089 trials on interatomic potentials, ranked by the learned potential PET-MAD, proposed its forms. r²SCAN relaxed the best in a periodic bicrystal, whose boundaries are about 13 Å apart, and this is the lowest that ended soundly, or the simplest that ties with it. It was then set between two perfect crystals at r²SCAN's lattice, which were held at the offset of that bicrystal's grains, and r²SCAN relaxed the 19 Å between them again, in a slab with about 7 Å or more of each. At 1.13 guests per nm², a learned potential proposed the guest's sites, r²SCAN relaxed 8 of them, and the lowest sound one was taken. Every cell was relaxed as a bicrystal with guests at one of its two boundaries, whose grains could part and slide, and then between perfect crystals as the clean one was. The guests are an ordered array, and not a random one. The dilute guest had no moment over 0.1 μB, so no cell has spin.", "tests": "On 15 ordered grain boundaries in 11 conductors, 25 Å of each crystal in the slab changed the resistance by at most 0.5%. Relaxing a region about 10 Å thicker around each of those boundaries changed its resistance by at most 2%. As a second code, SIESTA with TBtrans repeated 200 of our smaller ordered boundaries in PBEsol, on the same structures and by the same formula. Of those, 95 had a guest, and 183 were drawn at random. It gave no result on 2 more. Our DFT code's whole resistance differed from SIESTA's by a median 1.3%, and by at most 20%. In seven null tests, in which the guest was the host's own atom in a shaken supercell, the resistance came within 1.5% of the clean boundary's, and our margin for a real change is twice that. Without the refined run, what the guests add in the main method moved by a median 0.2% of the clean boundary's resistance, and by at most 3%, in 51 cells of 19 cases. A null test at copper's coherent twin was then 3.6% off, so without that run the margin is 7% at a boundary that reflects under a tenth.", "lab_check": "We found no usable measurement of what a known amount of an impurity adds to a boundary's resistance. On elemental metals' clean boundaries this method missed its lab check, as in earlier studies, since real polycrystals resisted up to several times as much.", "the_dilute_site": {"about": "In r²SCAN, PBEsol and RPBE, on r²SCAN's structures, scaled to each method's lattice, at a fixed length and at 0 K. A negative energy favours the boundary over the guest's lowest site in the bulk. In 20 tests, twice the area moved such an energy by about 0.04 eV on average (3 to 6% of the mean size), and by 0.2 eV at most. The lab check above isn't of these energies.", "sort": "in place of Mo", "distance_from_the_boundary's_plane_A": 0.42, "segregation_energy_eV": {"r²SCAN": -0.97, "PBEsol": -0.92, "RPBE": -0.9}}, "by_coverage": [{"guests_per_nm2": 1.13, "guests'_spacing_along_their_rows_and_between_those_A": [7.0, 12.6], "doubts": ["Some of these results are doubtful; see the notes after them."], "results": {"r²SCAN": {"specific_resistance_fOhm_m2": 0.939, "conductance_per_fOhm_m2": 0.5669, "perfect_crystal's_ballistic_conductance_per_fOhm_m2": 1.21, "percent_of_channels_reflected": 53.2, "program's_estimate_of_the_k_sum's_error_in_the_conductance_percent": 0.8}, "PBEsol": {"specific_resistance_fOhm_m2": 0.903, "conductance_per_fOhm_m2": 0.5878, "perfect_crystal's_ballistic_conductance_per_fOhm_m2": 1.25, "percent_of_channels_reflected": 53.1, "program's_estimate_of_the_k_sum's_error_in_the_conductance_percent": 0.8}, "LAK": {"specific_resistance_fOhm_m2": 0.98, "conductance_per_fOhm_m2": 0.5444, "perfect_crystal's_ballistic_conductance_per_fOhm_m2": 1.17, "percent_of_channels_reflected": 53.3, "program's_estimate_of_the_k_sum's_error_in_the_conductance_percent": 0.9}}, "clean_boundary's_specific_resistance_fOhm_m2": {"r²SCAN": 0.946, "PBEsol": 0.908, "LAK": 0.991}, "added_resistance_fOhm_m2": {"r²SCAN": -0.007, "PBEsol": -0.005, "LAK": -0.012}, "added_as_percent_of_the_clean": {"r²SCAN": -1, "PBEsol": -1, "LAK": -1}, "agreement": "The change is within our margin of 3% in every method.", "in_r²SCAN": {"guest's_neighbours_within_1.25_times_its_shortest_bonds_A": {"Mo": [2.51, 2.52, 2.61, 2.64, 2.67, 2.7, 2.81, 2.82, 2.84, 3.12]}, "widening_over_the_clean_boundary_A": -0.02, "grains'_slide_from_the_start_A": 0.01, "largest_change_in_a_distance_under_3.5_A_from_the_start_A": 0.02, "guest's_Bader_charge_e": -0.88}, "notes_on_the_results": {"doubts": ["In r²SCAN and PBEsol and LAK this cell or the clean one lacks the second, refined self-consistent run, so their difference is less sure."]}}], "the_boundary": {"about": "In r²SCAN, for the clean boundary in the periodic bicrystal. A bond joins atoms within 3.8 Å. An atom is disturbed if its neighbours lie, as a root mean square, over a tenth of the shortest bond from their places in either grain.", "lattice_constants_A": [3.151, 3.151, 3.151], "energy_J_m2": 2.16, "excess_volume_A3_per_A2": 0.24, "repeat's_area_A2": 88.8, "the_boundary's_plane_is": "no mirror or glide plane", "disturbed_atoms_per_nm2": 34.9, "net_bonds_missing_per_nm2": 2.3, "shortest_distances_A": {"bicrystal": {"Mo–Mo": 2.51}, "bulk": {"Mo–Mo": 2.73}}}, "structure_at_1.13_guests_per_nm2": {"guest's_place_among_the_atoms_between_counted_from_0": 52, "repeat_in_the_plane_A": [[12.6031, 0.0, 0.0], [0.0, 7.0453, 0.0]], "lower_crystal": {"fills_the_heights_below_A": 3.378, "vectors_A": [[3.1508, 0.0, 0.0], [0.0, 7.0453, 0.0], [-1.5754, 2.1136, 0.7045]], "atoms_A": [["Mo", 2.385, 0.003, 6.548]]}, "atoms_between_A": [["Mo", 8.685, 5.641, 3.735], ["Mo", 11.835, 5.64, 3.726], ["Mo", 2.385, 5.64, 3.727], ["Mo", 5.535, 5.641, 3.735], ["Mo", 7.109, 0.712, 4.439], ["Mo", 10.257, 0.712, 4.434], ["Mo", 0.808, 0.71, 4.431], ["Mo", 3.962, 0.712, 4.435], ["Mo", 5.536, 2.82, 5.15], ["Mo", 8.682, 2.82, 5.148], ["Mo", 11.833, 2.82, 5.135], ["Mo", 2.386, 2.82, 5.136], ["Mo", 3.963, 4.941, 5.84], ["Mo", 7.108, 4.94, 5.847], ["Mo", 10.254, 4.941, 5.839], ["Mo", 0.807, 4.941, 5.835], ["Mo", 11.829, 0.009, 6.544], ["Mo", 2.388, 0.009, 6.546], ["Mo", 8.678, 0.006, 6.568], ["Mo", 5.537, 0.006, 6.571], ["Mo", 0.806, 2.113, 7.248], ["Mo", 10.252, 2.119, 7.259], ["Mo", 3.963, 2.119, 7.262], ["Mo", 7.107, 2.119, 7.271], ["Mo", 11.832, 4.219, 7.923], ["Mo", 2.383, 4.218, 7.926], ["Mo", 8.68, 4.224, 7.955], ["Mo", 5.534, 4.224, 7.959], ["Mo", 0.804, 6.359, 8.648], ["Mo", 10.241, 6.367, 8.653], ["Mo", 3.972, 6.368, 8.657], ["Mo", 7.106, 6.361, 8.682], ["Mo", 11.833, 1.396, 9.378], ["Mo", 2.378, 1.396, 9.382], ["Mo", 8.677, 1.397, 9.4], ["Mo", 5.535, 1.396, 9.406], ["Mo", 0.801, 3.515, 10.004], ["Mo", 10.281, 3.522, 10.037], ["Mo", 3.93, 3.523, 10.041], ["Mo", 7.106, 3.529, 10.054], ["Mo", 11.841, 5.667, 10.637], ["Mo", 2.365, 5.664, 10.639], ["Mo", 8.735, 5.646, 10.751], ["Mo", 5.485, 5.643, 10.767], ["Mo", 0.804, 0.707, 11.602], ["Mo", 10.205, 0.666, 11.66], ["Mo", 3.999, 0.661, 11.67], ["Mo", 7.096, 0.614, 11.685], ["Mo", 11.861, 2.845, 12.059], ["Mo", 2.337, 2.854, 12.06], ["Mo", 8.701, 2.903, 12.058], ["Mo", 5.502, 2.911, 12.061], ["Ru", 0.78, 5.124, 12.678], ["Mo", 10.894, 5.341, 13.041], ["Mo", 3.251, 5.364, 13.06], ["Mo", 8.364, 5.317, 13.274], ["Mo", 5.771, 5.321, 13.306], ["Mo", 10.205, 2.891, 14.118], ["Mo", 3.979, 2.897, 14.117], ["Mo", 7.09, 2.849, 14.123], ["Mo", 0.791, 2.855, 14.139], ["Mo", 11.843, 0.649, 14.508], ["Mo", 2.338, 0.658, 14.517], ["Mo", 8.683, 0.704, 14.548], ["Mo", 5.496, 0.712, 14.551], ["Mo", 0.784, 5.635, 15.293], ["Mo", 10.196, 5.659, 15.485], ["Mo", 3.972, 5.663, 15.5], ["Mo", 7.089, 5.678, 15.562], ["Mo", 11.805, 3.537, 16.122], ["Mo", 2.37, 3.539, 16.123], ["Mo", 8.644, 3.53, 16.155], ["Mo", 5.53, 3.533, 16.157], ["Mo", 0.784, 1.38, 16.759], ["Mo", 10.245, 1.401, 16.786], ["Mo", 3.927, 1.404, 16.789], ["Mo", 7.087, 1.408, 16.814], ["Mo", 11.826, 6.366, 17.48], ["Mo", 2.344, 6.367, 17.484], ["Mo", 8.668, 6.37, 17.525], ["Mo", 5.505, 6.371, 17.528], ["Mo", 0.783, 4.235, 18.193], ["Mo", 10.241, 4.227, 18.231], ["Mo", 3.929, 4.227, 18.236], ["Mo", 7.085, 4.224, 18.265], ["Mo", 11.815, 2.126, 18.902], ["Mo", 2.353, 2.126, 18.903], ["Mo", 8.664, 2.123, 18.923], ["Mo", 5.505, 2.123, 18.925], ["Mo", 0.782, 0.012, 19.597], ["Mo", 10.244, 0.015, 19.617], ["Mo", 3.924, 0.016, 19.619], ["Mo", 7.085, 0.014, 19.634], ["Mo", 5.504, 4.95, 20.337], ["Mo", 2.353, 4.949, 20.322], ["Mo", 11.813, 4.949, 20.321], ["Mo", 8.664, 4.949, 20.336], ["Mo", 7.083, 2.827, 21.041], ["Mo", 3.927, 2.828, 21.032], ["Mo", 0.781, 2.831, 21.02], ["Mo", 10.238, 2.829, 21.031], ["Mo", 8.661, 0.719, 21.74], ["Mo", 5.504, 0.719, 21.741], ["Mo", 2.353, 0.72, 21.732], ["Mo", 11.812, 0.72, 21.731], ["Mo", 10.236, 5.65, 22.442], ["Mo", 7.082, 5.648, 22.447], ["Mo", 3.928, 5.65, 22.442], ["Mo", 0.78, 5.652, 22.437]], "upper_crystal": {"fills_the_heights_above_A": 22.793, "vectors_A": [[-3.1508, 0.0, 0.0], [0.0, -7.0453, 0.0], [1.5754, -2.1136, 0.7045]], "atoms_A": [["Mo", 3.93, 0.013, 19.623]]}}, "run_times": ["r²SCAN relaxation between two leads, in our DFT code (189 atoms): 23 s on one H200.", "r²SCAN relaxation of a bicrystal and its third vector, in our DFT code (146 atoms): 17 s on one H100.", "r²SCAN relaxation of a bicrystal and its third vector, in our DFT code (146 atoms): 109 s on 32 vCPUs (Intel Xeon).", "r²SCAN relaxation between two leads, in our DFT code (189 atoms): 39 s on one H100.", "r²SCAN transmission in our DFT code (277 atoms): 498 s on one H100.", "PBEsol transmission in our DFT code, 2 runs (277 atoms): 610 to 618 s each on one H100.", "LAK transmission in our DFT code, 2 runs (277 atoms): 620 to 634 s each on one H100.", "r²SCAN transmission in our DFT code (277 atoms): 12,319 s on 32 vCPUs (Intel Xeon).", "transmission in our DFT code, with no result as it passed its time limit: 36,004 s on 32 vCPUs (Intel Xeon)."]}